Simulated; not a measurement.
{"material": "amorphous B₀.₉Sc₀.₁O₁.₂₉N₀.₁₄ on 4H-SiC", "family": "amorphous insulators on GaN and silicon carbide", "design": {"channel": "4H-SiC", "host": "B", "guest": "Sc", "share": 0.1, "nitrogen": 0.1}, "what": "one periodic stack of amorphous B₀.₉Sc₀.₁O₁.₂₉N₀.₁₄ and 4H-SiC(0001), with two interfaces", "formula": "Sc5B45C120H24N8O75Si120", "method": "Quenched from the melt with the learned potential PET-MAD, and partly relaxed in r²SCAN with the channel's inner planes held. The barriers use this stack's line-up, HSE06 edges for the channel, and dielectric-dependent PBE0 edges for the vibrating glass. The channel is two mirrored halves, whose backs are capped with hydrogen and face each other across a gap.", "check_against_measurements": {"summary": "Barriers for holes were compared with 18 photoemission values from three groups, mostly of simple oxides on GaN. A change of insulator within one group's values was 0.63 eV off, against 1.03 eV for predicting no change, but among the metal oxides alone it was hardly better than predicting no change. Barriers for electrons failed the same check (1.6 eV off, no better than no change), and oxynitrides, the interface's own dipole and the other properties are unchecked.", "properties": {"barrier for holes": {"bar": "missed, with an error in a change of 0.63 eV, where 0.5 was allowed and predicting no change gives 1.03", "least_change_taken_as_resolved": "0.65 eV"}}, "failed": {"barrier for electrons": "an error in a change of 1.63 eV, against a bar of 0.50 and 1.60 for predicting no change"}}, "known_limit": "Against 12 measured cases on GaN and SiC, ten of this method's conduction edges were within about 0.8 eV, as often high as low. MgO's was about 3 eV too low, and that of an oxide of Al and Ti 1.5 eV too high. So a change in the barrier for electrons between insulators was no better than predicting none.", "caveats": ["By our own rule, a cell is partly crystallised if its cations' strongest Bragg peak is over half a perfect crystal's. Glassy ones have 0.15 to 0.4 of it, and some lie between.", "The hybrid's gaps of these glasses can miss those of real films by about 2 eV either way. Silica's is 9.9 eV against a measured 8.9 (Afanas'ev and Stesmans, 2000), and MgO's barriers on GaN are 2.3 eV for holes and 0.1 for electrons, against a measured 1.2 and 2.8 (Supardan and colleagues, 2019)."], "quench_ps": 13.8, "partly_crystallised": false, "strongest_bragg_peak_of_the_cations": 0.181, "barriers_ev": {"electrons": 3.012, "holes": 2.552}, "r2scan_gap_at_one_k_point_ev": 0.602, "largest_force_left_ev_angstrom": 0.51, "structure_from_learned_potential": {"lattice_angstrom": [[9.228, 5.328, 0.0], [-9.228, 5.328, 0.0], [0.0, 0.0, 46.715]], "sites_fractional": [["Si", 0.9938, 0.4936, 0.5861], ["Si", 0.1584, 0.8321, 0.5868], ["Si", 0.993, 0.0031, 0.5866], ["Si", 0.1694, 0.3418, 0.5847], ["Si", 0.3279, 0.663, 0.5859], ["Si", 0.3257, 0.1689, 0.5884], ["Si", 0.5038, 0.5084, 0.5862], ["Si", 0.6625, 0.8303, 0.5858], ["Si", 0.4998, 0.0047, 0.5855], ["Si", 0.6605, 0.3283, 0.586], ["Si", 0.8366, 0.6705, 0.5859], ["Si", 0.8328, 0.1716, 0.5837], ["C", 0.1609, 0.6653, 0.574], ["C", 0.3282, 0.0012, 0.5747], ["C", 0.162, 0.1689, 0.5739], ["C", 0.3365, 0.5037, 0.5716], ["C", 0.4951, 0.8332, 0.574], ["C", 0.4953, 0.3344, 0.5745], ["C", 0.6701, 0.669, 0.5722], ["C", 0.8274, 0.0002, 0.5731], ["C", 0.665, 0.1675, 0.5712], ["C", 0.8291, 0.4984, 0.5739], ["C", 0.9983, 0.8388, 0.5726], ["C", 0.001, 0.3352, 0.5712], ["Si", 0.1654, 0.6663, 0.533], ["Si", 0.332, 0.0004, 0.5333], ["Si", 0.166, 0.1667, 0.5329], ["Si", 0.3342, 0.5007, 0.532], ["Si", 0.499, 0.8331, 0.5329], ["Si", 0.4988, 0.3333, 0.5332], ["Si", 0.6675, 0.6669, 0.5323], ["Si", 0.8322, 0.9995, 0.5325], ["Si", 0.6664, 0.1669, 0.5317], ["Si", 0.8324, 0.4995, 0.5329], ["Si", 0.9997, 0.8347, 0.5325], ["Si", 0.0005, 0.334, 0.5317], ["C", 0.1667, 0.5, 0.5194], ["C", 0.3333, 0.8333, 0.5194], ["C", 0.1667, 1.0, 0.5194], ["C", 0.3333, 0.3333, 0.5194], ["C", 0.5, 0.6667, 0.5194], ["C", 0.5, 0.1667, 0.5194], ["C", 0.6667, 0.5, 0.5194], ["C", 0.8333, 0.8333, 0.5194], ["C", 0.6667, 1.0, 0.5194], ["C", 0.8333, 0.3333, 0.5194], ["C", 0.0, 0.6667, 0.5194], ["C", 0.0, 0.1667, 0.5194], ["Si", 0.1667, 0.5, 0.4788], ["Si", 0.3333, 0.8333, 0.4788], ["Si", 0.1667, 1.0, 0.4788], ["Si", 0.3333, 0.3333, 0.4788], ["Si", 0.5, 0.6667, 0.4788], ["Si", 0.5, 0.1667, 0.4788], ["Si", 0.6667, 0.5, 0.4788], ["Si", 0.8333, 0.8333, 0.4788], ["Si", 0.6667, 1.0, 0.4788], ["Si", 0.8333, 0.3333, 0.4788], ["Si", 0.0, 0.6667, 0.4788], ["Si", 0.0, 0.1667, 0.4788], ["C", 0.1667, 0.6667, 0.4653], ["C", 0.3333, 0.0, 0.4653], ["C", 0.1667, 0.1667, 0.4653], ["C", 0.3333, 0.5, 0.4653], ["C", 0.5, 0.8333, 0.4653], ["C", 0.5, 0.3333, 0.4653], ["C", 0.6667, 0.6667, 0.4653], ["C", 0.8333, 0.0, 0.4653], ["C", 0.6667, 0.1667, 0.4653], ["C", 0.8333, 0.5, 0.4653], ["C", 0.0, 0.8333, 0.4653], ["C", 0.0, 0.3333, 0.4653], ["Si", 0.1667, 0.6667, 0.4249], ["Si", 0.3333, 0.0, 0.4249], ["Si", 0.1667, 0.1667, 0.4249], ["Si", 0.3333, 0.5, 0.4249], ["Si", 0.5, 0.8333, 0.4249], ["Si", 0.5, 0.3333, 0.4249], ["Si", 0.6667, 0.6667, 0.4249], ["Si", 0.8333, 0.0, 0.4249], ["Si", 0.6667, 0.1667, 0.4249], ["Si", 0.8333, 0.5, 0.4249], ["Si", 0.0, 0.8333, 0.4249], ["Si", 0.0, 0.3333, 0.4249], ["C", 1.0, 0.5, 0.4116], ["C", 0.1667, 0.8333, 0.4116], ["C", 0.0, 0.0, 0.4116], ["C", 0.1667, 0.3333, 0.4116], ["C", 0.3333, 0.6667, 0.4116], ["C", 0.3333, 0.1667, 0.4116], ["C", 0.5, 0.5, 0.4116], ["C", 0.6667, 0.8333, 0.4116], ["C", 0.5, 1.0, 0.4116], ["C", 0.6667, 0.3333, 0.4116], ["C", 0.8333, 0.6667, 0.4116], ["C", 0.8333, 0.1667, 0.4116], ["Si", 1.0, 0.5, 0.371], ["Si", 0.1667, 0.8333, 0.371], ["Si", 0.0, 0.0, 0.371], ["Si", 0.1667, 0.3333, 0.371], ["Si", 0.3333, 0.6667, 0.371], ["Si", 0.3333, 0.1667, 0.371], ["Si", 0.5, 0.5, 0.371], ["Si", 0.6667, 0.8333, 0.371], ["Si", 0.5, 1.0, 0.371], ["Si", 0.6667, 0.3333, 0.371], ["Si", 0.8333, 0.6667, 0.371], ["Si", 0.8333, 0.1667, 0.371], ["C", 0.1667, 0.6667, 0.3575], ["C", 0.3333, 0.0, 0.3575], ["C", 0.1667, 0.1667, 0.3575], ["C", 0.3333, 0.5, 0.3575], ["C", 0.5, 0.8333, 0.3575], ["C", 0.5, 0.3333, 0.3575], ["C", 0.6667, 0.6667, 0.3575], ["C", 0.8333, 0.0, 0.3575], ["C", 0.6667, 0.1667, 0.3575], ["C", 0.8333, 0.5, 0.3575], ["C", 0.0, 0.8333, 0.3575], ["C", 0.0, 0.3333, 0.3575], ["H", 0.1667, 0.6667, 0.3346], ["H", 0.3333, 0.0, 0.3346], ["H", 0.1667, 0.1667, 0.3346], ["H", 0.3333, 0.5, 0.3346], ["H", 0.5, 0.8333, 0.3346], ["H", 0.5, 0.3333, 0.3346], ["H", 0.6667, 0.6667, 0.3346], ["H", 0.8333, 0.0, 0.3346], ["H", 0.6667, 0.1667, 0.3346], ["H", 0.8333, 0.5, 0.3346], ["H", 0.0, 0.8333, 0.3346], ["H", 0.0, 0.3333, 0.3346], ["Si", 0.997, 0.5013, 0.9973], ["Si", 0.1632, 0.8373, 0.9986], ["Si", 0.9988, 0.9979, 0.9999], ["Si", 0.1693, 0.3438, 0.9984], ["Si", 0.3323, 0.6672, 0.0015], ["Si", 0.3341, 0.1751, 0.0015], ["Si", 0.4991, 0.4991, 0.0025], ["Si", 0.6698, 0.8326, 0.9987], ["Si", 0.503, 0.0004, 0.9993], ["Si", 0.665, 0.3301, 0.0004], ["Si", 0.8327, 0.6587, 0.9999], ["Si", 0.831, 0.1643, 0.998], ["C", 0.1656, 0.6708, 0.0124], ["C", 0.3336, 0.0035, 0.0116], ["C", 0.1647, 0.1709, 0.0121], ["C", 0.3339, 0.5015, 0.0146], ["C", 0.5017, 0.8338, 0.0129], ["C", 0.5003, 0.3343, 0.0151], ["C", 0.6682, 0.6655, 0.0127], ["C", 0.8344, 0.9997, 0.013], ["C", 0.6663, 0.1651, 0.0136], ["C", 0.8314, 0.4964, 0.014], ["C", 0.9968, 0.8306, 0.0134], ["C", 0.9999, 0.335, 0.0115], ["Si", 0.1657, 0.6675, 0.0533], ["Si", 0.3336, 0.0005, 0.0533], ["Si", 0.1658, 0.1679, 0.0535], ["Si", 0.3329, 0.4998, 0.0545], ["Si", 0.5008, 0.834, 0.0536], ["Si", 0.5003, 0.3334, 0.0548], ["Si", 0.6675, 0.6668, 0.0538], ["Si", 0.8335, 0.0001, 0.0534], ["Si", 0.667, 0.1664, 0.0537], ["Si", 0.8333, 0.4992, 0.0538], ["Si", 0.9991, 0.8322, 0.0538], ["Si", 0.9998, 0.3337, 0.0528], ["C", 0.1667, 0.5, 0.0673], ["C", 0.3333, 0.8333, 0.0673], ["C", 0.1667, 1.0, 0.0673], ["C", 0.3333, 0.3333, 0.0673], ["C", 0.5, 0.6667, 0.0673], ["C", 0.5, 0.1667, 0.0673], ["C", 0.6667, 0.5, 0.0673], ["C", 0.8333, 0.8333, 0.0673], ["C", 0.6667, 1.0, 0.0673], ["C", 0.8333, 0.3333, 0.0673], ["C", 0.0, 0.6667, 0.0673], ["C", 0.0, 0.1667, 0.0673], ["Si", 0.1667, 0.5, 0.1078], ["Si", 0.3333, 0.8333, 0.1078], ["Si", 0.1667, 1.0, 0.1078], ["Si", 0.3333, 0.3333, 0.1078], ["Si", 0.5, 0.6667, 0.1078], ["Si", 0.5, 0.1667, 0.1078], ["Si", 0.6667, 0.5, 0.1078], ["Si", 0.8333, 0.8333, 0.1078], ["Si", 0.6667, 1.0, 0.1078], ["Si", 0.8333, 0.3333, 0.1078], ["Si", 0.0, 0.6667, 0.1078], ["Si", 0.0, 0.1667, 0.1078], ["C", 0.1667, 0.6667, 0.1213], ["C", 0.3333, 0.0, 0.1213], ["C", 0.1667, 0.1667, 0.1213], ["C", 0.3333, 0.5, 0.1213], ["C", 0.5, 0.8333, 0.1213], ["C", 0.5, 0.3333, 0.1213], ["C", 0.6667, 0.6667, 0.1213], ["C", 0.8333, 0.0, 0.1213], ["C", 0.6667, 0.1667, 0.1213], ["C", 0.8333, 0.5, 0.1213], ["C", 0.0, 0.8333, 0.1213], ["C", 0.0, 0.3333, 0.1213], ["Si", 0.1667, 0.6667, 0.1617], ["Si", 0.3333, 0.0, 0.1617], ["Si", 0.1667, 0.1667, 0.1617], ["Si", 0.3333, 0.5, 0.1617], ["Si", 0.5, 0.8333, 0.1617], ["Si", 0.5, 0.3333, 0.1617], ["Si", 0.6667, 0.6667, 0.1617], ["Si", 0.8333, 0.0, 0.1617], ["Si", 0.6667, 0.1667, 0.1617], ["Si", 0.8333, 0.5, 0.1617], ["Si", 0.0, 0.8333, 0.1617], ["Si", 0.0, 0.3333, 0.1617], ["C", 1.0, 0.5, 0.1751], ["C", 0.1667, 0.8333, 0.1751], ["C", 0.0, 0.0, 0.1751], ["C", 0.1667, 0.3333, 0.1751], ["C", 0.3333, 0.6667, 0.1751], ["C", 0.3333, 0.1667, 0.1751], ["C", 0.5, 0.5, 0.1751], ["C", 0.6667, 0.8333, 0.1751], ["C", 0.5, 1.0, 0.1751], ["C", 0.6667, 0.3333, 0.1751], ["C", 0.8333, 0.6667, 0.1751], ["C", 0.8333, 0.1667, 0.1751], ["Si", 1.0, 0.5, 0.2156], ["Si", 0.1667, 0.8333, 0.2156], ["Si", 0.0, 0.0, 0.2156], ["Si", 0.1667, 0.3333, 0.2156], ["Si", 0.3333, 0.6667, 0.2156], ["Si", 0.3333, 0.1667, 0.2156], ["Si", 0.5, 0.5, 0.2156], ["Si", 0.6667, 0.8333, 0.2156], ["Si", 0.5, 1.0, 0.2156], ["Si", 0.6667, 0.3333, 0.2156], ["Si", 0.8333, 0.6667, 0.2156], ["Si", 0.8333, 0.1667, 0.2156], ["C", 0.1667, 0.6667, 0.2291], ["C", 0.3333, 0.0, 0.2291], ["C", 0.1667, 0.1667, 0.2291], ["C", 0.3333, 0.5, 0.2291], ["C", 0.5, 0.8333, 0.2291], ["C", 0.5, 0.3333, 0.2291], ["C", 0.6667, 0.6667, 0.2291], ["C", 0.8333, 0.0, 0.2291], ["C", 0.6667, 0.1667, 0.2291], ["C", 0.8333, 0.5, 0.2291], ["C", 0.0, 0.8333, 0.2291], ["C", 0.0, 0.3333, 0.2291], ["H", 0.1667, 0.6667, 0.252], ["H", 0.3333, 0.0, 0.252], ["H", 0.1667, 0.1667, 0.252], ["H", 0.3333, 0.5, 0.252], ["H", 0.5, 0.8333, 0.252], ["H", 0.5, 0.3333, 0.252], ["H", 0.6667, 0.6667, 0.252], ["H", 0.8333, 0.0, 0.252], ["H", 0.6667, 0.1667, 0.252], ["H", 0.8333, 0.5, 0.252], ["H", 0.0, 0.8333, 0.252], ["H", 0.0, 0.3333, 0.252], ["N", 0.2862, 0.9241, 0.8013], ["O", 0.8778, 0.0576, 0.6652], ["B", 0.5866, 0.6738, 0.6356], ["O", 0.8011, 0.905, 0.817], ["B", 0.9641, 0.169, 0.9037], ["B", 0.3993, 0.8903, 0.8065], ["Sc", 0.828, 0.3286, 0.9012], ["O", 0.81, 0.1405, 0.9642], ["O", 0.0394, 0.8732, 0.7947], ["O", 0.8469, 0.1969, 0.6184], ["B", 0.1337, 0.8201, 0.797], ["B", 0.4898, 0.6978, 0.7475], ["O", 0.579, 0.1617, 0.6629], ["B", 0.4261, 0.3464, 0.9524], ["B", 0.7753, 0.2706, 0.7128], ["O", 0.0365, 0.3121, 0.8924], ["B", 0.1275, 0.3498, 0.869], ["B", 0.5825, 0.1416, 0.8137], ["O", 0.0615, 0.6306, 0.7306], ["B", 0.8917, 0.544, 0.9497], ["O", 0.2459, 0.4935, 0.663], ["B", 0.507, 0.2107, 0.7121], ["B", 0.249, 0.5016, 0.6346], ["N", 0.9412, 0.444, 0.768], ["B", 0.3307, 0.0774, 0.8044], ["B", 0.4483, 0.6913, 0.7986], ["O", 0.6497, 0.2648, 0.7201], ["N", 0.4746, 0.1852, 0.8118], ["O", 0.8951, 0.8878, 0.881], ["B", 0.4843, 0.1314, 0.8888], ["B", 0.2707, 0.2074, 0.6492], ["O", 0.0099, 0.9845, 0.9648], ["O", 0.4126, 0.6343, 0.7693], ["O", 0.129, 0.1452, 0.6591], ["O", 0.2397, 0.5971, 0.7073], ["O", 0.1492, 0.8612, 0.9633], ["O", 0.4502, 0.3745, 0.8376], ["B", 0.3425, 0.3987, 0.8438], ["B", 0.9864, 0.953, 0.9038], ["O", 0.0319, 0.8818, 0.9217], ["O", 0.978, 0.4594, 0.6211], ["O", 0.4305, 0.0702, 0.7022], ["B", 0.9685, 0.5397, 0.7932], ["O", 0.6458, 0.2962, 0.6206], ["B", 0.3825, 0.3454, 0.6953], ["O", 0.1577, 0.7559, 0.6878], ["O", 0.6969, 0.678, 0.9017], ["O", 0.5683, 0.7027, 0.8097], ["O", 0.9873, 0.7981, 0.6633], ["O", 0.8636, 0.6859, 0.6209], ["O", 0.0708, 0.3684, 0.8439], ["O", 0.6749, 0.8267, 0.9642], ["O", 0.7418, 0.8895, 0.7675], ["O", 0.6512, 0.8054, 0.6204], ["O", 0.4744, 0.3491, 0.926], ["B", 0.5041, 0.0412, 0.6811], ["B", 0.1547, 0.6616, 0.708], ["B", 0.9639, 0.4919, 0.7386], ["O", 0.0956, 0.3781, 0.7937], ["B", 0.9934, 0.7637, 0.6354], ["O", 0.3094, 0.1724, 0.6233], ["B", 0.758, 0.7679, 0.8797], ["O", 0.5882, 0.6824, 0.664], ["B", 0.6824, 0.7851, 0.828], ["O", 0.8325, 0.6336, 0.9639], ["O", 0.4907, 0.4805, 0.9665], ["O", 0.0582, 0.0925, 0.7329], ["O", 0.3008, 0.4597, 0.8217], ["O", 0.7848, 0.1554, 0.6993], ["O", 0.9337, 0.3093, 0.6622], ["B", 0.7287, 0.8494, 0.7398], ["O", 0.5072, 1.0, 0.9637], ["O", 0.7262, 0.2362, 0.8179], ["B", 0.3097, 0.8765, 0.9078], ["O", 0.5196, 0.5416, 0.6208], ["O", 0.067, 0.9032, 0.7086], ["N", 0.4775, 0.189, 0.8639], ["O", 0.9723, 0.0042, 0.6217], ["O", 0.5153, 0.0325, 0.6199], ["B", 0.0703, 0.8171, 0.6871], ["Sc", 0.6515, 0.8601, 0.6848], ["B", 0.8107, 0.3628, 0.8332], ["O", 0.8227, 0.1186, 0.9082], ["B", 0.9907, 0.959, 0.7208], ["O", 0.346, 0.209, 0.9655], ["N", 0.5846, 0.7701, 0.7271], ["O", 0.5422, 0.9971, 0.8082], ["B", 0.9952, 0.0685, 0.6478], ["N", 0.986, 0.5079, 0.9616], ["O", 0.4504, 0.3011, 0.7143], ["B", 0.9986, 0.349, 0.7726], ["O", 0.0405, 0.0992, 0.9067], ["O", 0.3118, 0.6334, 0.6207], ["O", 0.8968, 0.4902, 0.818], ["Sc", 0.6648, 0.55, 0.932], ["O", 0.2621, 0.7381, 0.9082], ["O", 0.5126, 0.9212, 0.6781], ["B", 0.0125, 0.1382, 0.7566], ["O", 0.375, 0.302, 0.667], ["B", 0.1545, 0.4047, 0.8198], ["B", 0.3715, 0.7009, 0.9166], ["Sc", 0.4928, 0.1573, 0.9415], ["O", 0.6431, 0.3203, 0.966], ["O", 0.8369, 0.8819, 0.7195], ["O", 0.2587, 0.3568, 0.8685], ["B", 0.2699, 0.5224, 0.951], ["O", 0.3085, 0.5518, 0.9227], ["O", 0.9815, 0.2461, 0.7524], ["O", 0.6779, 0.7385, 0.8547], ["O", 0.1989, 0.3838, 0.963], ["B", 0.275, 0.5109, 0.6913], ["O", 0.3228, 0.648, 0.9668], ["O", 0.1254, 0.8167, 0.6217], ["Sc", 0.6678, 0.9725, 0.9391], ["O", 0.6138, 0.1867, 0.9065], ["N", 0.3626, 0.0147, 0.9054], ["O", 0.8265, 0.5031, 0.9226], ["B", 0.8399, 0.9516, 0.7898], ["O", 0.2275, 0.1189, 0.7996], ["O", 0.5079, 0.8054, 0.9156], ["O", 0.0806, 0.6784, 0.7911], ["O", 0.9015, 0.3963, 0.7163], ["O", 0.1828, 0.3705, 0.6195], ["O", 0.3667, 0.748, 0.8074], ["B", 0.5797, 0.1631, 0.6343], ["B", 0.4692, 0.2547, 0.8399], ["B", 0.9208, 0.3246, 0.6336], ["O", 0.3363, 0.4386, 0.7045], ["B", 0.0645, 0.91, 0.9504], ["O", 0.8162, 0.3663, 0.8618], ["B", 0.8714, 0.1785, 0.6759], ["B", 0.0877, 0.0195, 0.7941], ["N", 0.9864, 0.062, 0.7835]]}, "structure_after_r2scan": {"lattice_angstrom": [[9.228, 5.328, 0.0], [-9.228, 5.328, 0.0], [0.0, 0.0, 46.715]], "sites_fractional": [["Si", 0.9954, 0.4922, 0.5865], ["Si", 0.1609, 0.8303, 0.5869], ["Si", 0.9972, 0.0017, 0.587], ["Si", 0.1706, 0.3393, 0.5849], ["Si", 0.3293, 0.6607, 0.5869], ["Si", 0.3291, 0.167, 0.588], ["Si", 0.5053, 0.5061, 0.5862], ["Si", 0.6645, 0.8287, 0.5867], ["Si", 0.5015, 0.0036, 0.5864], ["Si", 0.6623, 0.3272, 0.5864], ["Si", 0.8387, 0.6687, 0.5864], ["Si", 0.8347, 0.1701, 0.5845], ["C", 0.1631, 0.6636, 0.5743], ["C", 0.3304, 0.9993, 0.5747], ["C", 0.1647, 0.1677, 0.5739], ["C", 0.3377, 0.5021, 0.5719], ["C", 0.497, 0.8319, 0.5748], ["C", 0.4976, 0.3333, 0.5744], ["C", 0.6719, 0.6678, 0.5725], ["C", 0.83, 0.999, 0.5739], ["C", 0.6667, 0.166, 0.5716], ["C", 0.8307, 0.497, 0.5741], ["C", 0.0002, 0.8371, 0.5728], ["C", 0.0022, 0.3336, 0.5715], ["Si", 0.1658, 0.6658, 0.5331], ["Si", 0.3324, 0.9998, 0.5333], ["Si", 0.1663, 0.1666, 0.5329], ["Si", 0.3344, 0.5004, 0.5322], ["Si", 0.4992, 0.8329, 0.5333], ["Si", 0.4993, 0.3333, 0.5332], ["Si", 0.668, 0.6668, 0.5325], ["Si", 0.8325, 0.9993, 0.5329], ["Si", 0.6667, 0.1665, 0.5321], ["Si", 0.8325, 0.4991, 0.533], ["Si", 1.0, 0.8344, 0.5326], ["Si", 0.0006, 0.3337, 0.5319], ["C", 0.1667, 0.5, 0.5194], ["C", 0.3333, 0.8333, 0.5194], ["C", 0.1667, 1.0, 0.5194], ["C", 0.3333, 0.3333, 0.5194], ["C", 0.5, 0.6667, 0.5194], ["C", 0.5, 0.1667, 0.5194], ["C", 0.6667, 0.5, 0.5194], ["C", 0.8333, 0.8333, 0.5194], ["C", 0.6667, 1.0, 0.5194], ["C", 0.8333, 0.3333, 0.5194], ["C", 0.0, 0.6667, 0.5194], ["C", 0.0, 0.1667, 0.5194], ["Si", 0.1667, 0.5, 0.4788], ["Si", 0.3333, 0.8333, 0.4788], ["Si", 0.1667, 1.0, 0.4788], ["Si", 0.3333, 0.3333, 0.4788], ["Si", 0.5, 0.6667, 0.4788], ["Si", 0.5, 0.1667, 0.4788], ["Si", 0.6667, 0.5, 0.4788], ["Si", 0.8333, 0.8333, 0.4788], ["Si", 0.6667, 1.0, 0.4788], ["Si", 0.8333, 0.3333, 0.4788], ["Si", 0.0, 0.6667, 0.4788], ["Si", 0.0, 0.1667, 0.4788], ["C", 0.1667, 0.6667, 0.4653], ["C", 0.3333, 0.0, 0.4653], ["C", 0.1667, 0.1667, 0.4653], ["C", 0.3333, 0.5, 0.4653], ["C", 0.5, 0.8333, 0.4653], ["C", 0.5, 0.3333, 0.4653], ["C", 0.6667, 0.6667, 0.4653], ["C", 0.8333, 0.0, 0.4653], ["C", 0.6667, 0.1667, 0.4653], ["C", 0.8333, 0.5, 0.4653], ["C", 0.0, 0.8333, 0.4653], ["C", 0.0, 0.3333, 0.4653], ["Si", 0.1667, 0.6667, 0.4249], ["Si", 0.3333, 0.0, 0.4249], ["Si", 0.1667, 0.1667, 0.4249], ["Si", 0.3333, 0.5, 0.4249], ["Si", 0.5, 0.8333, 0.4249], ["Si", 0.5, 0.3333, 0.4249], ["Si", 0.6667, 0.6667, 0.4249], ["Si", 0.8333, 0.0, 0.4249], ["Si", 0.6667, 0.1667, 0.4249], ["Si", 0.8333, 0.5, 0.4249], ["Si", 0.0, 0.8333, 0.4249], ["Si", 0.0, 0.3333, 0.4249], ["C", 1.0, 0.5, 0.4116], ["C", 0.1667, 0.8333, 0.4116], ["C", 0.0, 0.0, 0.4116], ["C", 0.1667, 0.3333, 0.4116], ["C", 0.3333, 0.6667, 0.4116], ["C", 0.3333, 0.1667, 0.4116], ["C", 0.5, 0.5, 0.4116], ["C", 0.6667, 0.8333, 0.4116], ["C", 0.5, 1.0, 0.4116], ["C", 0.6667, 0.3333, 0.4116], ["C", 0.8333, 0.6667, 0.4116], ["C", 0.8333, 0.1667, 0.4116], ["Si", 1.0, 0.5, 0.371], ["Si", 0.1667, 0.8333, 0.371], ["Si", 0.0, 0.0, 0.371], ["Si", 0.1667, 0.3333, 0.371], ["Si", 0.3333, 0.6667, 0.371], ["Si", 0.3333, 0.1667, 0.371], ["Si", 0.5, 0.5, 0.371], ["Si", 0.6667, 0.8333, 0.371], ["Si", 0.5, 1.0, 0.371], ["Si", 0.6667, 0.3333, 0.371], ["Si", 0.8333, 0.6667, 0.371], ["Si", 0.8333, 0.1667, 0.371], ["C", 0.1667, 0.6667, 0.3575], ["C", 0.3333, 0.0, 0.3575], ["C", 0.1667, 0.1667, 0.3575], ["C", 0.3333, 0.5, 0.3575], ["C", 0.5, 0.8333, 0.3575], ["C", 0.5, 0.3333, 0.3575], ["C", 0.6667, 0.6667, 0.3575], ["C", 0.8333, 0.0, 0.3575], ["C", 0.6667, 0.1667, 0.3575], ["C", 0.8333, 0.5, 0.3575], ["C", 0.0, 0.8333, 0.3575], ["C", 0.0, 0.3333, 0.3575], ["H", 0.1667, 0.6667, 0.3346], ["H", 0.3333, 0.0, 0.3346], ["H", 0.1667, 0.1667, 0.3346], ["H", 0.3333, 0.5, 0.3346], ["H", 0.5, 0.8333, 0.3346], ["H", 0.5, 0.3333, 0.3346], ["H", 0.6667, 0.6667, 0.3346], ["H", 0.8333, 0.0, 0.3346], ["H", 0.6667, 0.1667, 0.3346], ["H", 0.8333, 0.5, 0.3346], ["H", 0.0, 0.8333, 0.3346], ["H", 0.0, 0.3333, 0.3346], ["Si", 0.9975, 0.4985, 0.9977], ["Si", 0.1653, 0.8357, 0.9999], ["Si", 0.0001, 0.9962, 0.9994], ["Si", 0.1707, 0.3442, 0.9985], ["Si", 0.3337, 0.6674, 0.002], ["Si", 0.3345, 0.1724, 0.0019], ["Si", 0.4994, 0.4977, 0.0023], ["Si", 0.6702, 0.8338, 0.999], ["Si", 0.5032, 0.9995, 0.9999], ["Si", 0.665, 0.3292, 0.0009], ["Si", 0.8333, 0.6579, 0.0001], ["Si", 0.8323, 0.1657, 0.9983], ["C", 0.1657, 0.6686, 0.0128], ["C", 0.3344, 0.0024, 0.0125], ["C", 0.1651, 0.1699, 0.0118], ["C", 0.3354, 0.5015, 0.0147], ["C", 0.5022, 0.8334, 0.0134], ["C", 0.5004, 0.3335, 0.0153], ["C", 0.6685, 0.6651, 0.0124], ["C", 0.8364, 0.0005, 0.0127], ["C", 0.6673, 0.1649, 0.0139], ["C", 0.8323, 0.4956, 0.0141], ["C", 0.9973, 0.8295, 0.0137], ["C", 0.001, 0.3341, 0.0119], ["Si", 0.1656, 0.6669, 0.0534], ["Si", 0.3338, 0.0003, 0.0536], ["Si", 0.1655, 0.1677, 0.0533], ["Si", 0.3332, 0.4997, 0.0544], ["Si", 0.5009, 0.8338, 0.0537], ["Si", 0.5003, 0.3333, 0.0547], ["Si", 0.6674, 0.6666, 0.0535], ["Si", 0.8341, 0.0004, 0.0532], ["Si", 0.6671, 0.1664, 0.0538], ["Si", 0.8334, 0.499, 0.0538], ["Si", 0.9988, 0.8319, 0.0538], ["Si", 1.0, 0.3334, 0.0528], ["C", 0.1667, 0.5, 0.0673], ["C", 0.3333, 0.8333, 0.0673], ["C", 0.1667, 1.0, 0.0673], ["C", 0.3333, 0.3333, 0.0673], ["C", 0.5, 0.6667, 0.0673], ["C", 0.5, 0.1667, 0.0673], ["C", 0.6667, 0.5, 0.0673], ["C", 0.8333, 0.8333, 0.0673], ["C", 0.6667, 1.0, 0.0673], ["C", 0.8333, 0.3333, 0.0673], ["C", 0.0, 0.6667, 0.0673], ["C", 0.0, 0.1667, 0.0673], ["Si", 0.1667, 0.5, 0.1078], ["Si", 0.3333, 0.8333, 0.1078], ["Si", 0.1667, 1.0, 0.1078], ["Si", 0.3333, 0.3333, 0.1078], ["Si", 0.5, 0.6667, 0.1078], ["Si", 0.5, 0.1667, 0.1078], ["Si", 0.6667, 0.5, 0.1078], ["Si", 0.8333, 0.8333, 0.1078], ["Si", 0.6667, 1.0, 0.1078], ["Si", 0.8333, 0.3333, 0.1078], ["Si", 0.0, 0.6667, 0.1078], ["Si", 0.0, 0.1667, 0.1078], ["C", 0.1667, 0.6667, 0.1213], ["C", 0.3333, 0.0, 0.1213], ["C", 0.1667, 0.1667, 0.1213], ["C", 0.3333, 0.5, 0.1213], ["C", 0.5, 0.8333, 0.1213], ["C", 0.5, 0.3333, 0.1213], ["C", 0.6667, 0.6667, 0.1213], ["C", 0.8333, 0.0, 0.1213], ["C", 0.6667, 0.1667, 0.1213], ["C", 0.8333, 0.5, 0.1213], ["C", 0.0, 0.8333, 0.1213], ["C", 0.0, 0.3333, 0.1213], ["Si", 0.1667, 0.6667, 0.1617], ["Si", 0.3333, 0.0, 0.1617], ["Si", 0.1667, 0.1667, 0.1617], ["Si", 0.3333, 0.5, 0.1617], ["Si", 0.5, 0.8333, 0.1617], ["Si", 0.5, 0.3333, 0.1617], ["Si", 0.6667, 0.6667, 0.1617], ["Si", 0.8333, 0.0, 0.1617], ["Si", 0.6667, 0.1667, 0.1617], ["Si", 0.8333, 0.5, 0.1617], ["Si", 0.0, 0.8333, 0.1617], ["Si", 0.0, 0.3333, 0.1617], ["C", 1.0, 0.5, 0.1751], ["C", 0.1667, 0.8333, 0.1751], ["C", 0.0, 0.0, 0.1751], ["C", 0.1667, 0.3333, 0.1751], ["C", 0.3333, 0.6667, 0.1751], ["C", 0.3333, 0.1667, 0.1751], ["C", 0.5, 0.5, 0.1751], ["C", 0.6667, 0.8333, 0.1751], ["C", 0.5, 1.0, 0.1751], ["C", 0.6667, 0.3333, 0.1751], ["C", 0.8333, 0.6667, 0.1751], ["C", 0.8333, 0.1667, 0.1751], ["Si", 1.0, 0.5, 0.2156], ["Si", 0.1667, 0.8333, 0.2156], ["Si", 0.0, 0.0, 0.2156], ["Si", 0.1667, 0.3333, 0.2156], ["Si", 0.3333, 0.6667, 0.2156], ["Si", 0.3333, 0.1667, 0.2156], ["Si", 0.5, 0.5, 0.2156], ["Si", 0.6667, 0.8333, 0.2156], ["Si", 0.5, 1.0, 0.2156], ["Si", 0.6667, 0.3333, 0.2156], ["Si", 0.8333, 0.6667, 0.2156], ["Si", 0.8333, 0.1667, 0.2156], ["C", 0.1667, 0.6667, 0.2291], ["C", 0.3333, 0.0, 0.2291], ["C", 0.1667, 0.1667, 0.2291], ["C", 0.3333, 0.5, 0.2291], ["C", 0.5, 0.8333, 0.2291], ["C", 0.5, 0.3333, 0.2291], ["C", 0.6667, 0.6667, 0.2291], ["C", 0.8333, 0.0, 0.2291], ["C", 0.6667, 0.1667, 0.2291], ["C", 0.8333, 0.5, 0.2291], ["C", 0.0, 0.8333, 0.2291], ["C", 0.0, 0.3333, 0.2291], ["H", 0.1667, 0.6667, 0.252], ["H", 0.3333, 0.0, 0.252], ["H", 0.1667, 0.1667, 0.252], ["H", 0.3333, 0.5, 0.252], ["H", 0.5, 0.8333, 0.252], ["H", 0.5, 0.3333, 0.252], ["H", 0.6667, 0.6667, 0.252], ["H", 0.8333, 0.0, 0.252], ["H", 0.6667, 0.1667, 0.252], ["H", 0.8333, 0.5, 0.252], ["H", 0.0, 0.8333, 0.252], ["H", 0.0, 0.3333, 0.252], ["N", 0.3748, 0.9207, 0.8066], ["O", 0.9012, 0.0612, 0.6655], ["B", 0.5966, 0.6678, 0.6358], ["O", 0.8614, 0.8327, 0.8135], ["B", 0.0092, 0.1499, 0.9061], ["B", 0.4958, 0.8983, 0.8104], ["Sc", 0.8816, 0.3263, 0.9148], ["O", 0.8167, 0.1542, 0.9641], ["O", 0.1238, 0.8471, 0.7971], ["O", 0.8507, 0.1962, 0.6194], ["B", 0.2266, 0.8073, 0.8019], ["B", 0.5271, 0.6902, 0.7454], ["O", 0.6171, 0.1659, 0.6632], ["B", 0.4264, 0.3383, 0.9528], ["B", 0.8373, 0.2842, 0.7175], ["O", 0.1152, 0.297, 0.9039], ["B", 0.1946, 0.3219, 0.8792], ["B", 0.6589, 0.1492, 0.8227], ["O", 0.1289, 0.6225, 0.738], ["B", 0.8924, 0.5412, 0.9502], ["O", 0.2741, 0.4818, 0.6631], ["B", 0.5779, 0.2337, 0.7132], ["B", 0.2598, 0.4951, 0.635], ["N", 0.0357, 0.434, 0.7768], ["B", 0.4051, 0.0704, 0.8099], ["B", 0.5169, 0.6773, 0.796], ["O", 0.7211, 0.3019, 0.7218], ["N", 0.5405, 0.1785, 0.8211], ["O", 0.915, 0.8382, 0.878], ["B", 0.5609, 0.1537, 0.8913], ["B", 0.2889, 0.1981, 0.6497], ["O", 0.012, 0.9757, 0.9643], ["O", 0.4532, 0.6247, 0.7674], ["O", 0.1488, 0.1419, 0.6601], ["O", 0.2889, 0.5912, 0.7084], ["O", 0.1533, 0.8551, 0.9648], ["O", 0.5011, 0.3747, 0.8392], ["B", 0.3962, 0.3977, 0.8485], ["B", 0.9964, 0.9115, 0.9013], ["O", 0.0245, 0.8463, 0.9235], ["O", 0.982, 0.4591, 0.6217], ["O", 0.5085, 0.0876, 0.7071], ["B", 0.072, 0.5263, 0.8032], ["O", 0.6496, 0.2963, 0.6211], ["B", 0.4283, 0.3418, 0.6943], ["O", 0.1591, 0.704, 0.6894], ["O", 0.6966, 0.666, 0.9008], ["O", 0.6201, 0.648, 0.8035], ["O", 0.996, 0.7582, 0.6648], ["O", 0.8674, 0.681, 0.6214], ["O", 0.1119, 0.2748, 0.8544], ["O", 0.678, 0.8367, 0.9647], ["O", 0.7977, 0.8648, 0.7665], ["O", 0.6566, 0.8013, 0.6214], ["O", 0.4734, 0.3366, 0.9264], ["B", 0.5589, 0.0516, 0.683], ["B", 0.1916, 0.6408, 0.7115], ["B", 0.0433, 0.4827, 0.7479], ["O", 0.0939, 0.281, 0.8053], ["B", 0.9986, 0.7479, 0.6358], ["O", 0.3184, 0.1669, 0.6229], ["B", 0.7733, 0.7285, 0.8773], ["O", 0.6113, 0.6733, 0.6642], ["B", 0.7305, 0.7237, 0.8235], ["O", 0.8345, 0.6295, 0.9642], ["O", 0.4897, 0.4738, 0.9663], ["O", 0.1043, 0.0718, 0.732], ["O", 0.3216, 0.4276, 0.8271], ["O", 0.8296, 0.1655, 0.7021], ["O", 0.9533, 0.3119, 0.6624], ["B", 0.7742, 0.8382, 0.7384], ["O", 0.5071, 0.0004, 0.9647], ["O", 0.7982, 0.2491, 0.8289], ["B", 0.3491, 0.8933, 0.9015], ["O", 0.522, 0.5363, 0.6211], ["O", 0.1033, 0.8786, 0.7077], ["N", 0.5913, 0.2544, 0.8712], ["O", 0.987, 0.0029, 0.6223], ["O", 0.5185, 0.0326, 0.621], ["B", 0.0858, 0.7785, 0.6875], ["Sc", 0.6919, 0.8562, 0.6843], ["B", 0.9019, 0.3601, 0.8453], ["O", 0.8724, 0.1132, 0.9122], ["B", 0.0318, 0.9422, 0.7189], ["O", 0.3474, 0.2018, 0.9661], ["N", 0.6294, 0.7721, 0.7267], ["O", 0.6328, 0.0114, 0.8146], ["B", 0.0159, 0.0706, 0.648], ["N", 0.9827, 0.4964, 0.9615], ["O", 0.5129, 0.3164, 0.7127], ["B", 0.0498, 0.3072, 0.7803], ["O", 0.0624, 0.0589, 0.9013], ["O", 0.3143, 0.6277, 0.6217], ["O", 0.0131, 0.4774, 0.8292], ["Sc", 0.665, 0.5339, 0.9308], ["O", 0.282, 0.7524, 0.9034], ["O", 0.5619, 0.9291, 0.6791], ["B", 0.0665, 0.1069, 0.7581], ["O", 0.399, 0.2779, 0.6677], ["B", 0.1758, 0.3323, 0.829], ["B", 0.3805, 0.7073, 0.9152], ["Sc", 0.5006, 0.1546, 0.9416], ["O", 0.6439, 0.3204, 0.9665], ["O", 0.8785, 0.8722, 0.7168], ["O", 0.341, 0.3791, 0.8761], ["B", 0.2731, 0.5278, 0.9512], ["O", 0.3102, 0.5606, 0.9229], ["O", 0.0375, 0.2171, 0.7576], ["O", 0.7042, 0.6846, 0.8509], ["O", 0.2008, 0.3888, 0.9634], ["B", 0.3166, 0.5048, 0.6908], ["O", 0.3248, 0.6509, 0.9674], ["O", 0.1305, 0.8119, 0.6218], ["Sc", 0.682, 0.9816, 0.9378], ["O", 0.6614, 0.172, 0.9145], ["N", 0.415, 0.0333, 0.9006], ["O", 0.8287, 0.4955, 0.9235], ["B", 0.9021, 0.9018, 0.788], ["O", 0.2943, 0.099, 0.8023], ["O", 0.5182, 0.8083, 0.9162], ["O", 0.1833, 0.6651, 0.8006], ["O", 0.9694, 0.3841, 0.7263], ["O", 0.1838, 0.3645, 0.62], ["O", 0.4759, 0.7602, 0.8094], ["B", 0.5945, 0.1641, 0.6348], ["B", 0.5443, 0.2738, 0.8455], ["B", 0.9303, 0.325, 0.634], ["O", 0.3837, 0.4365, 0.7031], ["B", 0.0632, 0.8942, 0.9511], ["O", 0.9106, 0.3651, 0.8738], ["B", 0.8983, 0.1831, 0.6767], ["B", 0.16, 0.9896, 0.7948], ["N", 0.0476, 0.0129, 0.7824]]}, "definitions": "The barrier for holes is the channel's valence edge less the insulator's, and that for electrons is the insulator's conduction edge less the channel's. By our own rule, the glass's valence edge passes over one filled level for every 20 anions, which in oxides usually puts it 0.2 to 0.7 eV under the highest, and with nitrogen can put it further. Its conduction edge passes over up to as many empty levels that are spread over fewer than ten atoms.", "run_times": ["r²SCAN and HSE06 on the channel's crystal (8 atoms): 8 s on 16 vCPUs (Intel Xeon).", "melt, quench and vibrations of the glass with PET-MAD, 6 runs (131 atoms): 1,774 to 3,692 s each on 4 vCPUs (AMD EPYC, Intel Xeon).", "r²SCAN relaxation of the glass in the DFT code, 6 runs (131 atoms): 337 to 833 s each on 16 vCPUs (AMD EPYC, Intel Xeon).", "levels of the glass in the DFT code, once with HSE06 and twice with dielectric-dependent PBE0, 6 runs (131 atoms): 321 to 393 s each on 16 vCPUs (AMD EPYC, Intel Xeon).", "melt and quench of the insulator on the channel with PET-MAD, 10 runs (301 atoms): 750 to 4,580 s each on 16 vCPUs (AMD EPYC, Intel Xeon).", "r²SCAN relaxation of the stack in the DFT code, 10 runs (397 atoms): 184 to 503 s each on 16 vCPUs (AMD EPYC, Intel Xeon)."]}